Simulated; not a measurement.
{"material": "Rh(001) on SrO(110) (rock salt structure)", "family": "metal films on oxides and halides", "design": {"metal": "Rh(001)", "substrate": "SrO(110)"}, "interface": "Rh(001) on SrO(110) (rock salt structure)", "metal_structure": "fcc", "model": "A clean film on a clean face, at 0 K. It is strained to a common cell with at least six of its atoms to a layer, and never to a smaller one or a multiple of that, even where the two lattices match, so it usually meets the face at many different sites. The work of adhesion is the work to part them, or twice the metal's surface energy if that is less. The contact angle follows from it by the Young–Dupré equation.", "method": "r²SCAN+rVV10 with PAW at 450 eV, in the DFT code. The learned potential PET-MAD searched for the face's reconstruction and the film's placing, and DFT relaxed the lowest that it found, with the ceramic's lower half held and the film's outer layers rigid. There is no dipole correction. Each material's crystal and surface energy, and an insulator's band edges, were calculated once beforehand, and aren't among this design's timed runs.", "check_against_measurements": {"summary": "The work of adhesion was compared with published wetting, mostly read at second hand (Harding 1970, Ogino 1973, Li 1992, Gladkikh 2015, and others). Nearly all is of liquid drops, whose works were divided by 0.78, the median ratio of the liquids' measured tensions to the calculated surface energies. On 46 pairs, changes were 0.73 J/m² off, against 0.84 for predicting none, but changes of substrate alone were no better than predicting none, and Fe, Co and Ni on silica came out about 1 J/m² too low. So the least change is supported only for a change of metal. A single contact angle, fitted to all pairs, does better, at 0.60. Pairs that reacted in the laboratory were left out, though some are allowed here, such as Ti on MgO. The angle was not scored, and the height and the barrier are unchecked. Three pairs that were found later, on Y₂O₃ and BaTiO₃, were missed by 0.4 to 0.6 J/m², and leave those figures nearly as they are. Only 16 of the listed crystals were compared, so the rest are unchecked, as are films of Sb, Bi and compounds.", "properties": {"work of adhesion": {"bar": "missed, with an error in a change of 0.73 J/m² where at most 0.45 was allowed, and 73% of signs right where 80% were needed", "least_change_taken_as_resolved": "0.8 J/m²"}}, "failed": {"a work of adhesion's change between two substrates": "an error in a change of 0.68 J/m², against a bar of 0.45 and 0.60 for predicting no change"}}, "work_of_adhesion_J_per_m2": 1.74, "work_to_part_J_per_m2": 1.74, "work_to_part_before_sides_relax_J_per_m2": 2.28, "work_to_part_by_PET_MAD_J_per_m2": 1.35, "given_back_as_sides_relax_J_per_m2": {"film": 0.41, "ceramic": 0.14}, "contact_angle_degrees": 116, "metal_surface_energy_J_per_m2": 3.08, "ceramic_surface_energy_mean_of_both_faces_J_per_m2": 1.51, "first_layer_above_highest_ceramic_atom_angstrom": 2.29, "first_layer_to_nearest_ceramic_atom": {"Rh–O": {"least_angstrom": 2.1, "mean_angstrom": 3.04, "film_atoms": 8, "film_atoms_near_the_least": 3, "near_means_within_angstrom": 0.35}, "Rh–Sr": {"least_angstrom": 2.69, "mean_angstrom": 3.2, "film_atoms": 8, "film_atoms_near_the_least": 3, "near_means_within_angstrom": 0.35}}, "in_the_top_angstrom_of_a_cell_of_the_bare_face": "1 Sr and 1 O", "area_angstrom2": 56.1, "film_principal_strains": [0.0177, -0.0405], "angle_as_laid_between_film_shortest_in_plane_bond_and_face_shortest_repeat_degrees": 0.0, "k_mesh": [5, 3, 1], "electron_barrier_with_HSE06_edges_eV": 2.0, "ceramic_HSE06_gap_on_its_mesh_eV": 4.79, "barrier_range_over_the_middle_atoms_eV": 0.51, "barrier_definition": "The bulk's HSE06 conduction edge, lined up on the electrostatic potential at the slab's middle atoms, less the slab's r²SCAN+rVV10 Fermi level. The range is the span of those atoms' line-ups. That span is between single sites of a thin, relaxed slab, and isn't the mean's error. In 173 test designs the innermost atoms alone moved the mean by at most about 0.25 eV.", "bulk_HSE06_and_r2SCAN_edges_seconds_on_16_CPUs": 6, "structure_relaxed_by_PET_MAD": {"cell_angstrom": [[0.0, 5.14, 0.0], [-10.904, 0.0, 0.0], [0.0, 0.0, 26.23]], "elements": ["O", "O", "O", "Sr", "Sr", "Sr", "O", "O", "O", "Sr", "Sr", "Sr", "O", "O", "O", "Sr", "Sr", "Sr", "O", "O", "O", "Sr", "Sr", "Sr", "O", "O", "O", "Sr", "Sr", "Sr", "Rh", "Rh", "Rh", "Rh", "Rh", "Rh", "Rh", "Rh", "Rh", "Rh", "Rh", "Rh", "Rh", "Rh", "Rh", "Rh", "Rh", "Rh", "Rh", "Rh", "Rh", "Rh", "Rh", "Rh", "Rh", "Rh", "Rh", "Rh", "Rh", "Rh", "Rh", "Rh"], "positions_angstrom": [[-7.27, 2.57, 5.587], [-3.635, 2.57, 5.587], [-0.0, 2.57, 5.587], [-7.271, 5.14, 5.5], [-3.636, 5.14, 5.5], [-0.001, 5.14, 5.5], [-5.453, 5.14, 7.137], [-1.818, 5.14, 7.137], [-9.088, 5.14, 7.137], [-5.453, 2.57, 7.178], [-1.818, 2.57, 7.178], [-9.088, 2.57, 7.178], [-7.27, 2.57, 9.046], [-3.635, 2.57, 9.046], [0.0, 2.57, 9.046], [-7.27, 0.0, 9.046], [-3.635, 0.0, 9.046], [0.0, 0.0, 9.046], [-5.46, 0.0, 10.837], [-1.806, 0.0, 10.829], [-9.091, -0.002, 10.858], [-5.437, 2.57, 10.889], [-1.833, 2.571, 10.874], [-9.087, 2.571, 10.922], [-7.155, 2.57, 12.661], [-3.637, 2.57, 12.644], [-0.128, 2.572, 12.654], [-7.298, -0.003, 12.572], [-3.626, -0.001, 12.526], [0.021, -0.0, 12.577], [-14.658, 5.136, 15.231], [-11.995, 5.135, 15.149], [-9.178, 5.137, 15.151], [-17.308, 5.136, 15.183], [-14.511, 7.706, 14.712], [-11.704, 7.706, 14.623], [-9.126, 7.707, 15.014], [-17.428, 7.703, 14.658], [-16.008, 6.464, 16.928], [-13.286, 6.46, 16.92], [-10.572, 6.442, 16.902], [-7.812, 6.443, 16.923], [-16.008, 3.822, 16.934], [-13.286, 3.824, 16.926], [-10.57, 3.836, 16.902], [-7.812, 3.836, 16.924], [-14.646, 5.14, 18.836], [-11.92, 5.14, 18.836], [-9.194, 5.14, 18.836], [-17.372, 5.14, 18.836], [-14.646, 7.71, 18.836], [-11.92, 7.71, 18.836], [-9.194, 7.71, 18.836], [-17.372, 7.71, 18.836], [-16.009, 6.424, 20.73], [-13.283, 6.424, 20.73], [-10.556, 6.424, 20.73], [-7.83, 6.424, 20.73], [-16.009, 3.854, 20.73], [-13.283, 3.854, 20.73], [-10.556, 3.854, 20.73], [-7.83, 3.854, 20.73]]}, "structure_relaxed_by_DFT": {"cell_angstrom": [[0.0, 5.14, 0.0], [-10.904, 0.0, 0.0], [0.0, 0.0, 26.23]], "elements": ["O", "O", "O", "Sr", "Sr", "Sr", "O", "O", "O", "Sr", "Sr", "Sr", "O", "O", "O", "Sr", "Sr", "Sr", "O", "O", "O", "Sr", "Sr", "Sr", "O", "O", "O", "Sr", "Sr", "Sr", "Rh", "Rh", "Rh", "Rh", "Rh", "Rh", "Rh", "Rh", "Rh", "Rh", "Rh", "Rh", "Rh", "Rh", "Rh", "Rh", "Rh", "Rh", "Rh", "Rh", "Rh", "Rh", "Rh", "Rh", "Rh", "Rh", "Rh", "Rh", "Rh", "Rh", "Rh", "Rh"], "positions_angstrom": [[-7.27, 2.57, 5.587], [-3.635, 2.57, 5.587], [-0.0, 2.57, 5.587], [-7.271, 5.14, 5.5], [-3.636, 5.14, 5.5], [-0.001, 5.14, 5.5], [-5.453, 5.14, 7.137], [-1.818, 5.14, 7.137], [-9.088, 5.14, 7.137], [-5.453, 2.57, 7.178], [-1.818, 2.57, 7.178], [-9.088, 2.57, 7.178], [-7.27, 2.57, 9.046], [-3.635, 2.57, 9.046], [0.0, 2.57, 9.046], [-7.27, 0.0, 9.046], [-3.635, 0.0, 9.046], [0.0, 0.0, 9.046], [-5.46, -0.0, 10.821], [-1.81, -0.0, 10.82], [-9.092, -0.0, 10.831], [-5.444, 2.57, 10.876], [-1.835, 2.57, 10.876], [-9.093, 2.57, 10.912], [-7.173, 2.569, 12.644], [-3.649, 2.57, 12.628], [-0.125, 2.569, 12.661], [-7.293, -0.001, 12.532], [-3.631, -0.0, 12.498], [0.015, -0.001, 12.543], [-14.622, 5.139, 15.186], [-11.942, 5.138, 15.121], [-9.155, 5.139, 15.105], [-17.3, 5.138, 15.138], [-14.602, 7.71, 14.723], [-11.778, 7.708, 14.663], [-9.151, 7.71, 15.015], [-17.418, 7.708, 14.674], [-15.982, 6.456, 16.887], [-13.249, 6.454, 16.884], [-10.541, 6.438, 16.883], [-7.788, 6.44, 16.89], [-15.982, 3.823, 16.888], [-13.25, 3.824, 16.885], [-10.541, 3.84, 16.883], [-7.788, 3.838, 16.891], [-14.618, 5.139, 18.809], [-11.892, 5.139, 18.809], [-9.166, 5.139, 18.809], [-17.344, 5.139, 18.809], [-14.618, 7.709, 18.809], [-11.892, 7.709, 18.809], [-9.166, 7.709, 18.809], [-17.344, 7.709, 18.809], [-15.981, 6.424, 20.703], [-13.255, 6.424, 20.703], [-10.529, 6.424, 20.703], [-7.803, 6.424, 20.703], [-15.981, 3.854, 20.703], [-13.255, 3.854, 20.703], [-10.529, 3.854, 20.703], [-7.803, 3.854, 20.703]]}, "run_times": ["search of a film's placings with PET-MAD (62 atoms): 75 s on 16 vCPUs (AMD EPYC).", "r²SCAN+rVV10 relaxation of a slab, 5 runs (30 to 62 atoms): 22 to 264 s each on 16 vCPUs (AMD EPYC, Intel Xeon).", "r²SCAN+rVV10 levels of a slab (62 atoms): 52 s on 16 vCPUs (AMD EPYC)."]}